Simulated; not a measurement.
{"series": "the step X• + H₂ → X–H + H (X is the site's own atom), at the dangling bonds in a stack of HfO₂/SiO₂ on Si₀.₅Ge₀.₅(001)", "what_changes": "the site", "about": "These values are gathered from the members' own records, and the series may have further members that aren't given here. A pair of members is compared in the methods that have both. The methods disagree on it if two put it in opposite orders, each by more than any stated margin, and it's otherwise too close to tell if one is within that margin. Signs are counted likewise. A percentage is null where the mean size is within the margin. Agreement between methods doesn't show that they're right.", "quantities": [{"quantity": "the barrier from the start, in eV", "methods_and_checks": ["Plane-wave PAW DFT, with waves that fade out about a cutoff of 510 eV and end at 561, the one k-point (¼, ¼, ¼) and 0.01 eV of Gaussian smearing. A learned potential proposed each route, and r²SCAN and HSE06 each relaxed its ends and its elastic band, unless a member's note says otherwise. The other hybrids are single points on HSE06's path, and the other functionals on r²SCAN's. Each member has its own lowest route, so the partner atoms can differ, as well as what the series changes. A route has a start and an end. Each is this route's own local minimum, with the reactants or the products side by side, and their lowest form can lie well under it. A site alone was relaxed once from the clean stack's structure, with no search for lower forms. Against 10 measured activation energies of H₂'s reaction with dangling bonds and of the H's loss, with zero-point terms, HSE06 was 0.35 eV off on average (16% of their size). That missed our marks, but beat predicting no change between like cases. The others' mean misses were: HISS 0.36 eV (17%), r²SCAN 0.39 eV (18%). At the Si and Ge of a channel, its barriers counted from H₂ in the gas were on average 0.33 eV too low (21%), and its energies to free an H atom 0.48 eV too high (18%). Some of the measured barriers count from H₂ dissolved in the oxide, which could move that first error by 0.1 eV (6%) either way. Those are all in Si, SiGe, SiC or SiO₂, and no other material's, passivant's or step's energy was checked."], "members": [{"member": "a dangling bond on Si, backed by one Ge, one O and one Si, at H102, 0.7 Å into the Si₀.₅Ge₀.₅ from interface 1, the upper (001) face of Si₀.₅Ge₀.₅ under SiO₂", "note": "In HSE06 and r²SCAN the H that is given off ends bonded to Ge84, and not as a free atom.", "HSE06": 0.9, "HISS": 1.06, "LC-ωPBE": 1.2, "r²SCAN": 0.85, "r²SCAN+rVV10": 0.85, "RPBE": 0.82}, {"member": "a dangling bond on Si, backed by one Ge, one O and one Si, at H114, 0.4 Å into the Si₀.₅Ge₀.₅ from interface 4, the lower (001) face of Si₀.₅Ge₀.₅ under SiO₂", "note": "In HSE06 and r²SCAN the H that is given off ends bonded to Hf266, and not as a free atom. In r²SCAN another route's end, with the products placed otherwise, lies 0.42 eV under this one's, so the barrier from there is that much higher. The two paths differ in whether Hf266–H290 changes, so some of the functionals' spread may come from that.", "HSE06": 1.0, "HISS": 0.99, "LC-ωPBE": 0.98, "r²SCAN": 0.99, "r²SCAN+rVV10": 1.0, "RPBE": 1.04}, {"member": "a dangling bond on Si, backed by two Si and one Ge, at H104, 0.5 Å into the Si₀.₅Ge₀.₅ from interface 1, the upper (001) face of Si₀.₅Ge₀.₅ under SiO₂", "note": "In HSE06 and r²SCAN the step between the relaxed ends differs from its name, as Ge87–Si93 also breaks. In HSE06 and r²SCAN the H that is given off ends bonded to Si93, and not as a free atom.", "HSE06": 1.44, "HISS": 1.54, "LC-ωPBE": 1.5, "r²SCAN": 1.45, "r²SCAN+rVV10": 1.45, "RPBE": 1.41}, {"member": "a dangling bond on Si, backed by two Si and one Ge, at H116, 0.6 Å into the Si₀.₅Ge₀.₅ from interface 4, the lower (001) face of Si₀.₅Ge₀.₅ under SiO₂", "note": "In HSE06 and r²SCAN the H that is given off ends bonded to Si16, and not as a free atom. In HSE06 the path passes a well of at least 0.28 eV, so it is more than one step, and only one of its tops was climbed. In r²SCAN another route's end, with the products placed otherwise, lies 0.08 eV under this one's, so the barrier from there is that much higher.", "HSE06": 1.02, "HISS": 1.07, "LC-ωPBE": 1.04, "r²SCAN": 0.99, "r²SCAN+rVV10": 0.98, "RPBE": 1.07}], "agreement": {"margin": 0.05, "all methods": {"on_each_member's_sign": {"agree": 4, "disagree": 0}, "on_each_pair's_order": {"agree": 3, "disagree": 2, "too_close_to_tell": 1}}, "HISS against HSE06": {"on_each_member's_sign": {"agree": 4, "disagree": 0}, "on_each_pair's_order": {"agree": 3, "disagree": 1, "too_close_to_tell": 2}, "mean_difference": 0.075, "mean_absolute_difference_as_percent_of_the_mean_size": 7.3, "mean_absolute_difference_in_changes_between_members_as_percent_of_their_mean_size": 34.1}, "LC-ωPBE against HSE06": {"on_each_member's_sign": {"agree": 4, "disagree": 0}, "on_each_pair's_order": {"agree": 3, "disagree": 2, "too_close_to_tell": 1}, "mean_difference": 0.09, "mean_absolute_difference_as_percent_of_the_mean_size": 9.2, "mean_absolute_difference_in_changes_between_members_as_percent_of_their_mean_size": 61.0}, "r²SCAN against HSE06": {"on_each_member's_sign": {"agree": 4, "disagree": 0}, "on_each_pair's_order": {"agree": 5, "disagree": 0, "too_close_to_tell": 1}, "mean_difference": -0.02, "mean_absolute_difference_as_percent_of_the_mean_size": 2.3, "mean_absolute_difference_in_changes_between_members_as_percent_of_their_mean_size": 12.2}, "r²SCAN+rVV10 against HSE06": {"on_each_member's_sign": {"agree": 4, "disagree": 0}, "on_each_pair's_order": {"agree": 5, "disagree": 0, "too_close_to_tell": 1}, "mean_difference": -0.02, "mean_absolute_difference_as_percent_of_the_mean_size": 2.3, "mean_absolute_difference_in_changes_between_members_as_percent_of_their_mean_size": 13.4}, "RPBE against HSE06": {"on_each_member's_sign": {"agree": 4, "disagree": 0}, "on_each_pair's_order": {"agree": 5, "disagree": 0, "too_close_to_tell": 1}, "mean_difference": -0.005, "mean_absolute_difference_as_percent_of_the_mean_size": 4.6, "mean_absolute_difference_in_changes_between_members_as_percent_of_their_mean_size": 28.0}}}, {"quantity": "the reverse barrier, in eV", "methods_and_checks": ["Plane-wave PAW DFT, with waves that fade out about a cutoff of 510 eV and end at 561, the one k-point (¼, ¼, ¼) and 0.01 eV of Gaussian smearing. A learned potential proposed each route, and r²SCAN and HSE06 each relaxed its ends and its elastic band, unless a member's note says otherwise. The other hybrids are single points on HSE06's path, and the other functionals on r²SCAN's. Each member has its own lowest route, so the partner atoms can differ, as well as what the series changes. A route has a start and an end. Each is this route's own local minimum, with the reactants or the products side by side, and their lowest form can lie well under it. A site alone was relaxed once from the clean stack's structure, with no search for lower forms. Against 10 measured activation energies of H₂'s reaction with dangling bonds and of the H's loss, with zero-point terms, HSE06 was 0.35 eV off on average (16% of their size). That missed our marks, but beat predicting no change between like cases. The others' mean misses were: HISS 0.36 eV (17%), r²SCAN 0.39 eV (18%). At the Si and Ge of a channel, its barriers counted from H₂ in the gas were on average 0.33 eV too low (21%), and its energies to free an H atom 0.48 eV too high (18%). Some of the measured barriers count from H₂ dissolved in the oxide, which could move that first error by 0.1 eV (6%) either way. Those are all in Si, SiGe, SiC or SiO₂, and no other material's, passivant's or step's energy was checked."], "members": [{"member": "a dangling bond on Si, backed by one Ge, one O and one Si, at H102, 0.7 Å into the Si₀.₅Ge₀.₅ from interface 1, the upper (001) face of Si₀.₅Ge₀.₅ under SiO₂", "note": "In HSE06 and r²SCAN the H that is given off ends bonded to Ge84, and not as a free atom.", "HSE06": 0.72, "HISS": 0.89, "LC-ωPBE": 1.03, "r²SCAN": 0.67}, {"member": "a dangling bond on Si, backed by two Si and one Ge, at H104, 0.5 Å into the Si₀.₅Ge₀.₅ from interface 1, the upper (001) face of Si₀.₅Ge₀.₅ under SiO₂", "note": "In HSE06 and r²SCAN the step between the relaxed ends differs from its name, as Ge87–Si93 also breaks. In HSE06 and r²SCAN the H that is given off ends bonded to Si93, and not as a free atom.", "HSE06": 1.22, "HISS": 1.31, "LC-ωPBE": 1.32, "r²SCAN": 1.25, "r²SCAN+rVV10": 1.24, "RPBE": 1.23}, {"member": "a dangling bond on Si, backed by two Si and one Ge, at H116, 0.6 Å into the Si₀.₅Ge₀.₅ from interface 4, the lower (001) face of Si₀.₅Ge₀.₅ under SiO₂", "note": "In HSE06 and r²SCAN the H that is given off ends bonded to Si16, and not as a free atom. In HSE06 the path passes a well of at least 0.28 eV, so it is more than one step, and only one of its tops was climbed. In r²SCAN another route's end, with the products placed otherwise, lies 0.08 eV under this one's, so the barrier from there is that much higher.", "HSE06": 0.79, "HISS": 0.77, "LC-ωPBE": 0.69, "r²SCAN": 0.78, "r²SCAN+rVV10": 0.76, "RPBE": 0.89}], "agreement": {"margin": 0.05, "all methods": {"on_each_member's_sign": {"agree": 3, "disagree": 0}, "on_each_pair's_order": {"agree": 2, "disagree": 1}}, "HISS against HSE06": {"on_each_member's_sign": {"agree": 3, "disagree": 0}, "on_each_pair's_order": {"agree": 2, "disagree": 1}, "mean_difference": 0.08, "mean_absolute_difference_as_percent_of_the_mean_size": 10.3, "mean_absolute_difference_in_changes_between_members_as_percent_of_their_mean_size": 38.0}, "LC-ωPBE against HSE06": {"on_each_member's_sign": {"agree": 3, "disagree": 0}, "on_each_pair's_order": {"agree": 2, "disagree": 1}, "mean_difference": 0.103, "mean_absolute_difference_as_percent_of_the_mean_size": 18.7, "mean_absolute_difference_in_changes_between_members_as_percent_of_their_mean_size": 82.0}, "r²SCAN against HSE06": {"on_each_member's_sign": {"agree": 3, "disagree": 0}, "on_each_pair's_order": {"agree": 3, "disagree": 0}, "mean_difference": -0.01, "mean_absolute_difference_as_percent_of_the_mean_size": 3.3, "mean_absolute_difference_in_changes_between_members_as_percent_of_their_mean_size": 16.0}, "r²SCAN+rVV10 against HSE06": {"on_each_member's_sign": {"agree": 2, "disagree": 0}, "on_each_pair's_order": {"agree": 1, "disagree": 0}, "mean_difference": -0.005, "mean_absolute_difference_as_percent_of_the_mean_size": 2.5, "mean_absolute_difference_in_changes_between_members_as_percent_of_their_mean_size": 11.6}, "RPBE against HSE06": {"on_each_member's_sign": {"agree": 2, "disagree": 0}, "on_each_pair's_order": {"agree": 1, "disagree": 0}, "mean_difference": 0.055, "mean_absolute_difference_as_percent_of_the_mean_size": 5.5, "mean_absolute_difference_in_changes_between_members_as_percent_of_their_mean_size": 20.9}}}, {"quantity": "the reaction energy, in eV", "methods_and_checks": ["Plane-wave PAW DFT, with waves that fade out about a cutoff of 510 eV and end at 561, the one k-point (¼, ¼, ¼) and 0.01 eV of Gaussian smearing. A learned potential proposed each route, and r²SCAN and HSE06 each relaxed its ends and its elastic band, unless a member's note says otherwise. The other hybrids are single points on HSE06's path, and the other functionals on r²SCAN's. Each member has its own lowest route, so the partner atoms can differ, as well as what the series changes. A route has a start and an end. Each is this route's own local minimum, with the reactants or the products side by side, and their lowest form can lie well under it. A site alone was relaxed once from the clean stack's structure, with no search for lower forms. Against 10 measured activation energies of H₂'s reaction with dangling bonds and of the H's loss, with zero-point terms, HSE06 was 0.35 eV off on average (16% of their size). That missed our marks, but beat predicting no change between like cases. The others' mean misses were: HISS 0.36 eV (17%), r²SCAN 0.39 eV (18%). At the Si and Ge of a channel, its barriers counted from H₂ in the gas were on average 0.33 eV too low (21%), and its energies to free an H atom 0.48 eV too high (18%). Some of the measured barriers count from H₂ dissolved in the oxide, which could move that first error by 0.1 eV (6%) either way. Those are all in Si, SiGe, SiC or SiO₂, and no other material's, passivant's or step's energy was checked."], "members": [{"member": "a dangling bond on Si, backed by one Ge, one O and one Si, at H102, 0.7 Å into the Si₀.₅Ge₀.₅ from interface 1, the upper (001) face of Si₀.₅Ge₀.₅ under SiO₂", "note": "In HSE06 and r²SCAN the H that is given off ends bonded to Ge84, and not as a free atom.", "HSE06": 0.18, "HISS": 0.17, "LC-ωPBE": 0.17, "r²SCAN": 0.19}, {"member": "a dangling bond on Si, backed by two Si and one Ge, at H104, 0.5 Å into the Si₀.₅Ge₀.₅ from interface 1, the upper (001) face of Si₀.₅Ge₀.₅ under SiO₂", "note": "In HSE06 and r²SCAN the step between the relaxed ends differs from its name, as Ge87–Si93 also breaks. In HSE06 and r²SCAN the H that is given off ends bonded to Si93, and not as a free atom.", "HSE06": 0.21, "HISS": 0.22, "LC-ωPBE": 0.19, "r²SCAN": 0.2, "r²SCAN+rVV10": 0.21, "RPBE": 0.18}, {"member": "a dangling bond on Si, backed by two Si and one Ge, at H116, 0.6 Å into the Si₀.₅Ge₀.₅ from interface 4, the lower (001) face of Si₀.₅Ge₀.₅ under SiO₂", "note": "In HSE06 and r²SCAN the H that is given off ends bonded to Si16, and not as a free atom. In HSE06 the path passes a well of at least 0.28 eV, so it is more than one step, and only one of its tops was climbed. In r²SCAN another route's end, with the products placed otherwise, lies 0.08 eV under this one's, so the barrier from there is that much higher.", "HSE06": 0.23, "HISS": 0.3, "LC-ωPBE": 0.35, "r²SCAN": 0.22, "r²SCAN+rVV10": 0.23, "RPBE": 0.18}], "agreement": {"margin": 0.05, "all methods": {"on_each_member's_sign": {"agree": 3, "disagree": 0}, "on_each_pair's_order": {"agree": 0, "disagree": 0, "too_close_to_tell": 3}}, "HISS against HSE06": {"on_each_member's_sign": {"agree": 3, "disagree": 0}, "on_each_pair's_order": {"agree": 0, "disagree": 0, "too_close_to_tell": 3}, "mean_difference": 0.0233, "mean_absolute_difference_as_percent_of_the_mean_size": 14.5, "mean_absolute_difference_in_changes_between_members_as_percent_of_their_mean_size": null}, "LC-ωPBE against HSE06": {"on_each_member's_sign": {"agree": 3, "disagree": 0}, "on_each_pair's_order": {"agree": 0, "disagree": 0, "too_close_to_tell": 3}, "mean_difference": 0.03, "mean_absolute_difference_as_percent_of_the_mean_size": 24.2, "mean_absolute_difference_in_changes_between_members_as_percent_of_their_mean_size": null}, "r²SCAN against HSE06": {"on_each_member's_sign": {"agree": 3, "disagree": 0}, "on_each_pair's_order": {"agree": 0, "disagree": 0, "too_close_to_tell": 3}, "mean_difference": -0.00333, "mean_absolute_difference_as_percent_of_the_mean_size": 4.8, "mean_absolute_difference_in_changes_between_members_as_percent_of_their_mean_size": null}, "r²SCAN+rVV10 against HSE06": {"on_each_member's_sign": {"agree": 2, "disagree": 0}, "on_each_pair's_order": {"agree": 0, "disagree": 0, "too_close_to_tell": 1}, "mean_difference": 0.0, "mean_absolute_difference_as_percent_of_the_mean_size": 0.0, "mean_absolute_difference_in_changes_between_members_as_percent_of_their_mean_size": null}, "RPBE against HSE06": {"on_each_member's_sign": {"agree": 2, "disagree": 0}, "on_each_pair's_order": {"agree": 0, "disagree": 0, "too_close_to_tell": 1}, "mean_difference": -0.04, "mean_absolute_difference_as_percent_of_the_mean_size": 18.2, "mean_absolute_difference_in_changes_between_members_as_percent_of_their_mean_size": null}}}, {"quantity": "the top's height over the separated reactants, with the site neutral, any molecule in the gas and any carrier at the band edge of Si₀.₅Ge₀.₅, in eV", "methods_and_checks": ["Plane-wave PAW DFT, with waves that fade out about a cutoff of 510 eV and end at 561, the one k-point (¼, ¼, ¼) and 0.01 eV of Gaussian smearing. A learned potential proposed each route, and r²SCAN and HSE06 each relaxed its ends and its elastic band, unless a member's note says otherwise. The other hybrids are single points on HSE06's path, and the other functionals on r²SCAN's. Each member has its own lowest route, so the partner atoms can differ, as well as what the series changes. A route has a start and an end. Each is this route's own local minimum, with the reactants or the products side by side, and their lowest form can lie well under it. A site alone was relaxed once from the clean stack's structure, with no search for lower forms. Against 10 measured activation energies of H₂'s reaction with dangling bonds and of the H's loss, with zero-point terms, HSE06 was 0.35 eV off on average (16% of their size). That missed our marks, but beat predicting no change between like cases. The others' mean misses were: HISS 0.36 eV (17%), r²SCAN 0.39 eV (18%). At the Si and Ge of a channel, its barriers counted from H₂ in the gas were on average 0.33 eV too low (21%), and its energies to free an H atom 0.48 eV too high (18%). Some of the measured barriers count from H₂ dissolved in the oxide, which could move that first error by 0.1 eV (6%) either way. Those are all in Si, SiGe, SiC or SiO₂, and no other material's, passivant's or step's energy was checked."], "members": [{"member": "a dangling bond on Si, backed by one Ge, one O and one Si, at H102, 0.7 Å into the Si₀.₅Ge₀.₅ from interface 1, the upper (001) face of Si₀.₅Ge₀.₅ under SiO₂", "note": "In HSE06 and r²SCAN the H that is given off ends bonded to Ge84, and not as a free atom.", "HSE06": 1.04, "HISS": 1.16, "LC-ωPBE": 1.33, "r²SCAN": 0.93, "r²SCAN+rVV10": 0.83, "RPBE": 1.18}, {"member": "a dangling bond on Si, backed by one Ge, one O and one Si, at H114, 0.4 Å into the Si₀.₅Ge₀.₅ from interface 4, the lower (001) face of Si₀.₅Ge₀.₅ under SiO₂", "note": "In HSE06 and r²SCAN the H that is given off ends bonded to Hf266, and not as a free atom. In r²SCAN another route's end, with the products placed otherwise, lies 0.42 eV under this one's, so the barrier from there is that much higher. The two paths differ in whether Hf266–H290 changes, so some of the functionals' spread may come from that.", "HSE06": 0.89, "HISS": 0.84, "LC-ωPBE": 0.87, "r²SCAN": 0.82, "r²SCAN+rVV10": 0.72, "RPBE": 1.12}, {"member": "a dangling bond on Si, backed by two Si and one Ge, at H104, 0.5 Å into the Si₀.₅Ge₀.₅ from interface 1, the upper (001) face of Si₀.₅Ge₀.₅ under SiO₂", "note": "In HSE06 and r²SCAN the step between the relaxed ends differs from its name, as Ge87–Si93 also breaks. In HSE06 and r²SCAN the H that is given off ends bonded to Si93, and not as a free atom.", "HSE06": 1.23, "HISS": 1.29, "LC-ωPBE": 1.31, "r²SCAN": 1.19, "r²SCAN+rVV10": 1.1, "RPBE": 1.41}, {"member": "a dangling bond on Si, backed by two Si and one Ge, at H116, 0.6 Å into the Si₀.₅Ge₀.₅ from interface 4, the lower (001) face of Si₀.₅Ge₀.₅ under SiO₂", "note": "In HSE06 and r²SCAN the H that is given off ends bonded to Si16, and not as a free atom. In HSE06 the path passes a well of at least 0.28 eV, so it is more than one step, and only one of its tops was climbed. In r²SCAN another route's end, with the products placed otherwise, lies 0.08 eV under this one's, so the barrier from there is that much higher.", "HSE06": 1.36, "HISS": 1.35, "LC-ωPBE": 1.33, "r²SCAN": 1.28, "r²SCAN+rVV10": 1.17, "RPBE": 1.69}], "agreement": {"margin": 0.05, "all methods": {"on_each_member's_sign": {"agree": 4, "disagree": 0}, "on_each_pair's_order": {"agree": 3, "disagree": 0, "too_close_to_tell": 3}}, "HISS against HSE06": {"on_each_member's_sign": {"agree": 4, "disagree": 0}, "on_each_pair's_order": {"agree": 6, "disagree": 0}, "mean_difference": 0.03, "mean_absolute_difference_as_percent_of_the_mean_size": 5.3, "mean_absolute_difference_in_changes_between_members_as_percent_of_their_mean_size": 36.2}, "LC-ωPBE against HSE06": {"on_each_member's_sign": {"agree": 4, "disagree": 0}, "on_each_pair's_order": {"agree": 3, "disagree": 0, "too_close_to_tell": 3}, "mean_difference": 0.08, "mean_absolute_difference_as_percent_of_the_mean_size": 9.3, "mean_absolute_difference_in_changes_between_members_as_percent_of_their_mean_size": 66.3}, "r²SCAN against HSE06": {"on_each_member's_sign": {"agree": 4, "disagree": 0}, "on_each_pair's_order": {"agree": 6, "disagree": 0}, "mean_difference": -0.075, "mean_absolute_difference_as_percent_of_the_mean_size": 6.6, "mean_absolute_difference_in_changes_between_members_as_percent_of_their_mean_size": 13.7}, "r²SCAN+rVV10 against HSE06": {"on_each_member's_sign": {"agree": 4, "disagree": 0}, "on_each_pair's_order": {"agree": 6, "disagree": 0}, "mean_difference": -0.175, "mean_absolute_difference_as_percent_of_the_mean_size": 15.5, "mean_absolute_difference_in_changes_between_members_as_percent_of_their_mean_size": 16.3}, "RPBE against HSE06": {"on_each_member's_sign": {"agree": 4, "disagree": 0}, "on_each_pair's_order": {"agree": 6, "disagree": 0}, "mean_difference": 0.22, "mean_absolute_difference_as_percent_of_the_mean_size": 19.5, "mean_absolute_difference_in_changes_between_members_as_percent_of_their_mean_size": 38.8}}}, {"quantity": "the reaction energy between the separated reactants and products, in eV", "methods_and_checks": ["Plane-wave PAW DFT, with waves that fade out about a cutoff of 510 eV and end at 561, the one k-point (¼, ¼, ¼) and 0.01 eV of Gaussian smearing. A learned potential proposed each route, and r²SCAN and HSE06 each relaxed its ends and its elastic band, unless a member's note says otherwise. The other hybrids are single points on HSE06's path, and the other functionals on r²SCAN's. Each member has its own lowest route, so the partner atoms can differ, as well as what the series changes. A route has a start and an end. Each is this route's own local minimum, with the reactants or the products side by side, and their lowest form can lie well under it. A site alone was relaxed once from the clean stack's structure, with no search for lower forms. Against 10 measured activation energies of H₂'s reaction with dangling bonds and of the H's loss, with zero-point terms, HSE06 was 0.35 eV off on average (16% of their size). That missed our marks, but beat predicting no change between like cases. The others' mean misses were: HISS 0.36 eV (17%), r²SCAN 0.39 eV (18%). At the Si and Ge of a channel, its barriers counted from H₂ in the gas were on average 0.33 eV too low (21%), and its energies to free an H atom 0.48 eV too high (18%). Some of the measured barriers count from H₂ dissolved in the oxide, which could move that first error by 0.1 eV (6%) either way. Those are all in Si, SiGe, SiC or SiO₂, and no other material's, passivant's or step's energy was checked."], "members": [{"member": "a dangling bond on Si, backed by one Ge, one O and one Si, at H102, 0.7 Å into the Si₀.₅Ge₀.₅ from interface 1, the upper (001) face of Si₀.₅Ge₀.₅ under SiO₂", "note": "In HSE06 and r²SCAN the H that is given off ends bonded to Ge84, and not as a free atom.", "HSE06": 1.01, "HISS": 0.92, "LC-ωPBE": 0.87, "r²SCAN": 1.12, "r²SCAN+rVV10": 1.09, "RPBE": 1.27}, {"member": "a dangling bond on Si, backed by one Ge, one O and one Si, at H114, 0.4 Å into the Si₀.₅Ge₀.₅ from interface 4, the lower (001) face of Si₀.₅Ge₀.₅ under SiO₂", "note": "In HSE06 and r²SCAN the H that is given off ends bonded to Hf266, and not as a free atom. In r²SCAN another route's end, with the products placed otherwise, lies 0.42 eV under this one's, so the barrier from there is that much higher. The two paths differ in whether Hf266–H290 changes, so some of the functionals' spread may come from that.", "HSE06": 0.89, "HISS": 0.81, "LC-ωPBE": 0.77, "r²SCAN": 1.02, "r²SCAN+rVV10": 1.0, "RPBE": 1.1}, {"member": "a dangling bond on Si, backed by two Si and one Ge, at H104, 0.5 Å into the Si₀.₅Ge₀.₅ from interface 1, the upper (001) face of Si₀.₅Ge₀.₅ under SiO₂", "note": "In HSE06 and r²SCAN the step between the relaxed ends differs from its name, as Ge87–Si93 also breaks. In HSE06 and r²SCAN the H that is given off ends bonded to Si93, and not as a free atom.", "HSE06": 1.07, "HISS": 1.01, "LC-ωPBE": 0.93, "r²SCAN": 1.2, "r²SCAN+rVV10": 1.18, "RPBE": 1.27}, {"member": "a dangling bond on Si, backed by two Si and one Ge, at H116, 0.6 Å into the Si₀.₅Ge₀.₅ from interface 4, the lower (001) face of Si₀.₅Ge₀.₅ under SiO₂", "note": "In HSE06 and r²SCAN the H that is given off ends bonded to Si16, and not as a free atom. In HSE06 the path passes a well of at least 0.28 eV, so it is more than one step, and only one of its tops was climbed. In r²SCAN another route's end, with the products placed otherwise, lies 0.08 eV under this one's, so the barrier from there is that much higher.", "HSE06": 1.23, "HISS": 1.14, "LC-ωPBE": 1.07, "r²SCAN": 1.35, "r²SCAN+rVV10": 1.31, "RPBE": 1.52}], "agreement": {"margin": 0.05, "all methods": {"on_each_member's_sign": {"agree": 4, "disagree": 0}, "on_each_pair's_order": {"agree": 5, "disagree": 0, "too_close_to_tell": 1}}, "HISS against HSE06": {"on_each_member's_sign": {"agree": 4, "disagree": 0}, "on_each_pair's_order": {"agree": 6, "disagree": 0}, "mean_difference": -0.08, "mean_absolute_difference_as_percent_of_the_mean_size": 7.6, "mean_absolute_difference_in_changes_between_members_as_percent_of_their_mean_size": 9.3}, "LC-ωPBE against HSE06": {"on_each_member's_sign": {"agree": 4, "disagree": 0}, "on_each_pair's_order": {"agree": 6, "disagree": 0}, "mean_difference": -0.14, "mean_absolute_difference_as_percent_of_the_mean_size": 13.3, "mean_absolute_difference_in_changes_between_members_as_percent_of_their_mean_size": 11.1}, "r²SCAN against HSE06": {"on_each_member's_sign": {"agree": 4, "disagree": 0}, "on_each_pair's_order": {"agree": 6, "disagree": 0}, "mean_difference": 0.123, "mean_absolute_difference_as_percent_of_the_mean_size": 11.7, "mean_absolute_difference_in_changes_between_members_as_percent_of_their_mean_size": 6.5}, "r²SCAN+rVV10 against HSE06": {"on_each_member's_sign": {"agree": 4, "disagree": 0}, "on_each_pair's_order": {"agree": 6, "disagree": 0}, "mean_difference": 0.095, "mean_absolute_difference_as_percent_of_the_mean_size": 9.0, "mean_absolute_difference_in_changes_between_members_as_percent_of_their_mean_size": 11.1}, "RPBE against HSE06": {"on_each_member's_sign": {"agree": 4, "disagree": 0}, "on_each_pair's_order": {"agree": 5, "disagree": 0, "too_close_to_tell": 1}, "mean_difference": 0.24, "mean_absolute_difference_as_percent_of_the_mean_size": 22.9, "mean_absolute_difference_in_changes_between_members_as_percent_of_their_mean_size": 29.6}}}]}